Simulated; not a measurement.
{"formula": "ErBi2O4Cl", "space_group": "P4/mmm", "property": "infrared spectrum", "method": {"name": "r²SCAN, from the harmonic vibrations at Γ and the Born charges", "program": "our DFT code", "known_error": "In our tests of r²SCAN on 200 measured infrared and Raman lines of 41 crystals, half of the frequencies were within 1.6% and nine in ten within 7%, soft ones worst, but no intensity was compared with a measurement; none of those tests used our PAW files with 4f in the core."}, "notes": ["By symmetry, the optical modes are 2A1g + B1g + 3Eg, seen in Raman spectra alone; 3A2u + 4Eu, seen in infrared spectra alone; and B2u, seen in neither.", "Only a few kinds of bond are examined in naming a mode's motion, so it may also stretch others.", "The lines are at their harmonic, transverse frequencies. Stability away from Γ wasn't calculated. Intensities are areas, averaged over directions and for a mole of the formula as it's written. A relative one has the largest as 100, and is null where symmetry forbids the line. Brackets give the direction of the field that is absorbed. Only the main shares of the kinetic energy are given.", "The values leave out spin–orbit coupling.", "The remaining notes are on the crystal's structure and ground state.", "Er is calculated as trivalent, with its 4f electrons held in the core, so their moment and levels are left out. Its PAW file is pslibrary's, regenerated with an added f projector that was set by agreement with VASP.", "The gap in r²SCAN is typically 20 to 30% too narrow, by our tests.", "With spin–orbit coupling a gap in r²SCAN is usually too narrow, so it needn't be nearer the real one than the gap without.", "The ground state's values with spin–orbit coupling are our DFT code's without it, plus the changes that VASP finds in r²SCAN, since our DFT code can't add it with our PAW files that hold 4f electrons in the core."], "caution": "The crystal's structure or ground state is in some doubt; see the notes after the results.", "structure": {"cell": {"a": 3.84, "c": 8.956}, "sites": [["Er", "1a", 0, 0, 0], ["Bi", "2h", 0.5, 0.5, 0.2761], ["O", "4i", 0, 0.5, 0.1513], ["Cl", "1b", 0, 0, 0.5]], "relaxed_in": "r²SCAN", "starting_structure": "a measured one from the Crystallography Open Database"}, "values": {"infrared_active_lines": 7, "strongest_line_cm-1": 277, "its_intensity_km_per_mol": 4020, "total_intensity_km_per_mol": 6679, "highest_polar_longitudinal_frequency_cm-1": 558, "lines": [{"frequency_cm-1": 58, "symmetry": "Eg", "relative_intensity": null, "raman_active": true, "kinetic_energy": "Bi 96%"}, {"frequency_cm-1": 97, "symmetry": "Eu (⊥ c)", "relative_intensity": 13, "raman_active": false, "kinetic_energy": "Cl 80%, Bi 16%"}, {"frequency_cm-1": 107, "symmetry": "A2u (∥ c)", "relative_intensity": 7, "raman_active": false, "kinetic_energy": "Cl 85%"}, {"frequency_cm-1": 108, "symmetry": "Eu (⊥ c)", "relative_intensity": 0, "raman_active": false, "kinetic_energy": "Er 66%, Bi 19%"}, {"frequency_cm-1": 128, "symmetry": "A1g", "relative_intensity": null, "raman_active": true, "kinetic_energy": "Bi 96%"}, {"frequency_cm-1": 198, "symmetry": "A2u (∥ c)", "relative_intensity": 0, "raman_active": false, "kinetic_energy": "Er 59%, Bi 34%"}, {"frequency_cm-1": 277, "symmetry": "Eu (⊥ c)", "relative_intensity": 100, "raman_active": false, "kinetic_energy": "O 90%", "motion": "stretches Er–O"}, {"frequency_cm-1": 284, "symmetry": "Eg", "relative_intensity": null, "raman_active": true, "kinetic_energy": "O 96%", "motion": "stretches Bi–O and Er–O"}, {"frequency_cm-1": 316, "symmetry": "B2u", "relative_intensity": null, "raman_active": false, "kinetic_energy": "O 100%", "motion": "stretches Er–O and Bi–O"}, {"frequency_cm-1": 432, "symmetry": "A2u (∥ c)", "relative_intensity": 28, "raman_active": false, "kinetic_energy": "O 90%", "motion": "stretches Er–O and Bi–O"}, {"frequency_cm-1": 446, "symmetry": "B1g", "relative_intensity": null, "raman_active": true, "kinetic_energy": "O 100%", "motion": "stretches Er–O and Bi–O"}, {"frequency_cm-1": 478, "symmetry": "Eg", "relative_intensity": null, "raman_active": true, "kinetic_energy": "O 100%", "motion": "stretches Bi–O and Er–O"}, {"frequency_cm-1": 478, "symmetry": "Eu (⊥ c)", "relative_intensity": 18, "raman_active": false, "kinetic_energy": "O 100%", "motion": "stretches Bi–O"}, {"frequency_cm-1": 559, "symmetry": "A1g", "relative_intensity": null, "raman_active": true, "kinetic_energy": "O 96%", "motion": "stretches Er–O and Bi–O"}]}, "ground_state": {"method": "r²SCAN", "program": "our DFT code", "energy_above_hull_meV_per_atom": 0, "magnetic_order_without_4f_moments": "none"}, "notes_on_the_results": {"notes": ["The Born charges, as means over directions and each element's atoms, are 4.10 for Er, 4.19 for Bi, −2.66 for O and −1.86 for Cl. A line's dipole needn't follow from the mean Born charges, since their principal values run from 2.70 to 4.94 for Bi and from −3.71 to −2.12 for O.", "The remaining notes are on the crystal's structure and ground state.", "The ground state's band edges weren't searched for again with spin–orbit coupling, so its gap with that may be too wide."]}, "run_times": {"this_property": ["Our DFT code, r²SCAN DFPT Γ-point phonons, permittivity and Born charges with their ground state (8 atoms, 100 k-points, 400-point k-mesh for the field's response in a reduced basis, 1,176-point k-mesh for the sum of the electric susceptibility): 99 s on 16 vCPUs (AMD EPYC)."]}}